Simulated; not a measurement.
{"formula": "Ba2SbAs", "space_group": "Cm", "property": "Mössbauer parameters", "of": {"nucleus": "121Sb"}, "method": {"name": "r²SCAN+rVV10", "program": "dft", "known_error": "In our tests its isomer shifts missed 16 measured ones by 0.5 mm/s on average, and its quadrupole couplings missed 83 measured ones of various elements, three of them Sb's, by 10% in the median."}, "notes": ["The parameters are for atoms at rest. Velocities are for the γ ray of 37.13 keV. The coupling is eQVzz, for the ground level's tabulated quadrupole moment Q of −543 mb (Stone, IAEA, INDC(NDS)-0833, 2021).", "The isomer shift is against InSb, from the density at the nucleus by a straight line that is fitted to the measured shifts of 16 sites. In our tests that line put InSb itself at +0.47 mm/s, and not at zero. How well it ranks similar crystals hasn't been tested.", "Spin–orbit coupling is left out, which can move the gradients at and beside Sb. In our tests it moved some heavy elements' by next to nothing, and Bi's in Bi₂Se₃ by over half."], "caution": "The crystal's structure or ground state is in some doubt; see the notes after the results.", "values": {"sites": {"Sb": {"isomer_shift_mm_per_s": 0.65, "quadrupole_coupling_mm_per_s": -19.28, "Vzz_1e21_V_per_m2": 44.0, "asymmetry": 0.01, "Vzz_axis": "towards a neighbouring As"}}}, "structure": {"cell": {"a": 12.099, "b": 4.735, "c": 5.147, "beta": 99.72}, "sites": [["Ba", "2a", 0, 0, 0], ["Ba", "2a", 0.2541, 0, 0.4638], ["Sb", "2a", 0.5419, 0, 0.5428], ["As", "2a", 0.7257, 0, 0.9147]], "relaxed_in": "r²SCAN+rVV10", "starting_structure": "a calculated one from the Alexandria database"}, "ground_state": {"method": "r²SCAN+rVV10", "program": "dft", "energy_above_hull_meV_per_atom": 71, "magnetic_order": "none"}, "notes_on_the_results": {"notes": ["By Löwdin's projections, Sb's valence shell holds 1.51 s and 3.66 p electrons, of which the p orbital along the axis of Vzz holds 0.91 electrons, and the two across it 1.37 each on average. These counts move charge from anions to cations, so they compare only between sites with like neighbours, and to about 0.03 electron. In our tests such counts followed large changes of a gradient, but not always those of about 10%. In a few test crystals an s electron was worth about −19 mm/s of shift, and a p electron +1.", "The remaining notes are on the crystal's structure and ground state.", "The ground state's bands, in r²SCAN+rVV10, touch or overlap only slightly, and that functional can close a real gap."]}, "run_times": {"this_property": ["r²SCAN+rVV10 single point with electric field gradients, 2 runs (4 atoms): 34 s (3,072 k-points) and 57 s (7,680 k-points) on 16 vCPUs (AMD EPYC).", "r²SCAN+rVV10 single point (4 atoms, 1,536 k-points): 28 s on 16 vCPUs (AMD EPYC).", "Together these used 32 vCPU-minutes."]}}